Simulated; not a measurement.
{"formula": "Rb2MoS4", "space_group": "Pnma", "property": "surface energy and band edges", "of": {"face": "(0 0 1)", "termination": "Rb, with 2 S at 0.26 Å beneath it as cut"}, "method": {"name": "r²SCAN+rVV10 on a slab, with HSE06 for the band edges that are marked so", "program": "dft", "known_error": "In our tests on ten faces, ionisation energies were on average 0.4 eV off in HSE06 and 0.8 in r²SCAN, and up to 1.1 and 1.7 too low (MgO), and seven faces' affinities 0.3 and 0.4 eV off on average, and up to 0.9 and 1.2; the surface energy is untested."}, "notes": ["The cut breaks 17.9 Rb–S (3.32 to 3.94 Å) bonds per nm², for the two new faces together.", "The slab is bare and stoichiometric. A learned potential (PET-OMat) chose its cut and starting positions, from which r²SCAN+rVV10 relaxed it, with its middle held. A reconstruction may have been missed.", "The remaining notes are on the crystal's structure and ground state.", "The gap in r²SCAN+rVV10 is typically 20 to 30% too narrow, by our tests."], "structure": {"cell": {"a": 9.619, "b": 6.964, "c": 12.34}, "sites": [["Rb", "4c", 0.0413, 0.25, 0.1654], ["Rb", "4c", 0.3404, 0.25, 0.8909], ["Mo", "4c", 0.2513, 0.25, 0.5733], ["S", "4c", 0.2128, 0.25, 0.3988], ["S", "4c", 0.4757, 0.25, 0.6084], ["S", "8d", 0.1544, 0.5032, 0.6446]], "relaxed_in": "r²SCAN+rVV10", "starting_structure": "a measured one from the Crystallography Open Database", "slab": {"atoms": 56, "thickness_A": 24.7, "surface_cell": {"a": 6.96, "b": 9.62, "gamma": 90.0}}}, "values": {"surface_energy_J_per_m2": 0.21, "ionisation_energy_eV": 5.17, "electron_affinity_eV": 3.44, "ionisation_energy_hse06_eV": 5.47, "electron_affinity_hse06_eV": 3.18, "gap_at_face_eV": 1.73, "tensile_surface_stress_averaged_over_directions_N_per_m": 0.1, "outer_atoms_move_out_from_slab_middle_A": {"Rb": -0.03}}, "ground_state": {"method": "r²SCAN+rVV10", "program": "dft", "energy_above_hull_meV_per_atom": 0, "magnetic_order": "none"}, "run_times": {"this_property": ["The learned potential PET-OMat, first guess at the structure, which DFT may not use (28 atoms): 12 s on 4 vCPUs (AMD EPYC).", "The learned potential PET-OMat, screening and relaxations of candidate slabs, 3 runs (at most 128 atoms): from 97 s (1 face) to 8.0 min (13 faces) on 16 vCPUs, summing to 11 min.", "r²SCAN+rVV10 relaxation in a fixed cell (28 atoms, 6 k-points, cell with vacuum, 6 steps): 2.5 min on 4 vCPUs (Intel Xeon Platinum 8259CL).", "r²SCAN+rVV10 relaxation in a fixed cell, 9 runs (6 k-points, cell with vacuum): from 29 s (56 atoms, 4 steps) to 2.1 min (84 atoms, 6 steps) on 16 vCPUs (AMD EPYC), summing to 8.8 min.", "r²SCAN+rVV10 single point, 4 runs (28 atoms): from 21 s (18 k-points) to 36 s (9 k-points, cell with vacuum) on 4 vCPUs, summing to 1.8 min.", "r²SCAN+rVV10 single point, 14 runs: from 10 s (28 atoms, 24 k-points) to 44 s (84 atoms, 6 k-points, cell with vacuum) on 16 vCPUs (AMD EPYC), summing to 5.8 min.", "r²SCAN+rVV10 single point with band energies, 5 runs (bands at 14 k-points, cell with vacuum): from 54 s (56 atoms, 9 k-points) to 2.2 min (84 atoms, 6 k-points) on 16 vCPUs, summing to 7.8 min.", "r²SCAN+rVV10 single point with band energies, 2 runs (28 atoms, bands at 1 k-point): 20 s (12 k-points) and 23 s (18 k-points) on 4 vCPUs (Intel Xeon).", "HSE06 single point with band energies (28 atoms, 12 k-points, bands at 1 k-point): 43 s on 32 vCPUs (Intel Xeon).", "HSE06 single point, 5 runs (cell with vacuum): from 35 s (28 atoms, 4 k-points) to 1.7 min (56 atoms, 2 k-points) on 16 vCPUs, summing to 6.5 min.", "Together these used 11 vCPU-hours.", "These runs were for 5 cuts of its faces together."]}}